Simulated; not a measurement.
{"formula": "CaZrBi2", "space_group": "R-3m", "property": "orbital make-up of the electronic states", "method": {"name": "r²SCAN+rVV10, with Löwdin's projections of the states", "program": "our DFT code", "known_error": "In our tests on 61 crystals, our DFT code and VASP agreed within 0.05 eV on a centre and 1 point on a share nine times in ten, but another choice of orbitals often changes a share by 10 to 60% of itself, and typically moves a centre by 0.1 eV, or by 0.3 for an early metal's d and 0.7 for a metal's p."}, "notes": ["Our DFT code projects the states on free atoms' orbitals, made orthogonal by Löwdin's method, and our own script averages over energy, so counts and shares are approximate.", "A shell's centre is the mean energy of the middle 80% of its filled states, over all its element's atoms, and its marks are the means around their 10% and 90% points. Its count includes its share of the bonds, so a formally empty shell has one too.", "Energies are from the Fermi level, and states are counted down to −17 eV. A shell may have gaps between its marks, so its centre is a mean and needn't be a level. Weight in a distant band can pull a mark far out, and the centre too.", "Densities of states are of both spins, and are converged to about 5%, except beside narrow peaks and in dips. Those at the Fermi level are averaged over about 0.1 eV, so beside a steep edge they take in its tail.", "The rest of the states lies in shells that aren't named, such as most elements' outer s, or in no orbital, as between the atoms. Most metals' empty p shells aren't projected on, so their neighbours' counts and shares take in part of that weight.", "The empty d shell of Ca is projected on for the shares, and not for the counts.", "The d shell of Ca is wide enough to take in part of the neighbours' states, so its weight at the Fermi level can be too high.", "These states are calculated without spin–orbit coupling, which would split Bi 6p."], "structure": {"cell": {"a": 4.288, "c": 22.284}, "sites": [["Ca", "3a", 0, 0, 0], ["Zr", "3b", 0, 0, 0.5], ["Bi", "6c", 0, 0, 0.2434]], "relaxed_in": "r²SCAN+rVV10", "starting_structure": "a calculated one from the Alexandria database"}, "values": {"filled_shells": {"Zr 4d": {"electrons_per_atom": 2.8, "centre_eV": -2.33, "lower_mark_eV": null, "upper_mark_eV": -0.9}, "Bi 6s": {"electrons_per_atom": 1.7, "centre_eV": -10.91, "lower_mark_eV": -11.4, "upper_mark_eV": -9.7}, "Bi 6p": {"electrons_per_atom": 4.1, "centre_eV": -2.39, "lower_mark_eV": -3.8, "upper_mark_eV": -1.0}}, "states_at_the_fermi_level_per_eV_per_atom": 0.21, "mean_states_per_eV_per_atom_in_ranges_from_the_fermi_level": {"−1.5 to 0 eV": 0.43, "−0.3 to 0 eV": 0.18, "0 to 0.3 eV": 0.26, "0 to 1.5 eV": 0.61}, "shares_at_the_fermi_level_percent": {"Zr 4d": 52, "Bi 6p": 30, "Ca 3d": 14, "the rest": 4}, "states_at_the_fermi_level_per_eV_per_atom_of_its_element": {"Ca 3d": 0.12, "Zr 4d": 0.44, "Bi 6s": 0.001, "Bi 6p": 0.13}}, "ground_state": {"method": "r²SCAN+rVV10", "program": "our DFT code", "energy_above_hull_meV_per_atom": 0, "magnetic_order": "none"}, "notes_on_the_results": {"notes": ["Part of Zr 4d lies far down, among the s bands, which pull its lower mark down to −6.3 eV, so that isn't given as a value.", "Within 1.5 eV of the Fermi level the density of states, per eV and atom and averaged over about 0.1 eV, is highest (1.91) at the upper end of that range. Within 1.5 eV of the Fermi level it is lowest (0.17) at −0.25 eV.", "The remaining notes are on the crystal's structure and ground state.", "Spin–orbit coupling takes the ground state's density of states at the Fermi level from 0.21 to 0.26 per eV per atom."]}, "run_times": {"this_property": ["Our DFT code, r²SCAN+rVV10 single point with density of states, 2 runs (4 atoms, 10×10×10 k-mesh, 18×18×18 k-mesh for the density of states): 10 to 14 s each on 16 vCPUs (AMD EPYC).", "Of these, the runs added for the analysis of the shells (methods run: r²SCAN+rVV10) used 3.7 vCPU-minutes.", "Of these, the runs added for the analysis of the Fermi level (methods run: r²SCAN+rVV10) used 2.7 vCPU-minutes.", "A calculation may also rest on runs that weren't added for it."]}}